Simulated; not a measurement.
{"formula": "HoNiGe2", "space_group": "Cmcm", "property": "optical response and colour of a metal", "method": {"name": "r²SCAN", "program": "our DFT code", "known_error": "In our tests on 21 metals, its reflectance near 633 nm missed the measured one by 4 percentage points in the median, but by 19 to 28 in copper, TiN and AuAl₂, and in an earlier test by 38 in VN."}, "notes": ["The spectrum is that of independent particles, without local fields or spin–orbit coupling. The free electrons' damping isn't calculated, but taken as 0.1 eV. The transitions between bands are smeared by 0.1 eV, and their lifetimes, which would smooth peaks and dips, are left out.", "A reflectance is a flat surface's at normal incidence, and the colour is that of its mirror reflection in daylight. They and ε are means over polarisations. The film is free-standing and has that mean ε, and the sunlight is AM1.5G. The sphere is far smaller than the wavelength, and a value for a range is a mean over photon energy.", "The 4f electrons of Ho are held in the core, so every transition from or to them is missing.", "The lowest plasmon is taken as the first energy at which ε₁ rises through zero with an ε₂ under 2, or under 5 if that zero is sharp. The strongest peak of energy loss can lie far higher. Over 8 eV ε₁ often grazes zero, so the plasmon can be many eV wide, and another zero could have counted. Its energy hasn't been tested against measurement.", "The remaining notes are on the crystal's structure and ground state.", "Ho is calculated as trivalent, with its 4f electrons held in the core, so their moment and levels are left out. Its PAW file is pslibrary's, regenerated with an added f projector that was set by agreement with VASP."], "structure": {"cell": {"a": 4.05, "b": 16.658, "c": 4.107}, "sites": [["Ho", "4c", 0, 0.1082, 0.25], ["Ni", "4c", 0, 0.322, 0.25], ["Ge", "4c", 0, 0.4585, 0.25], ["Ge", "4c", 0, 0.7489, 0.25]], "relaxed_in": "r²SCAN", "starting_structure": "a calculated one from the Materials Project"}, "values": {"unscreened_plasma_energy_of_free_electrons_eV": 4.65, "least_unscreened_plasma_energy_over_polarisations_eV": 3.6, "polarisation_of_plasmon_and_onset": "along a", "lowest_plasmon_eV": 16.78, "interband_onset_eV": null, "reflectance_percent": {"450 nm": 48, "550 nm": 47, "633 nm": 49, "650 nm": 50}, "permittivity_at_633_nm": {"ε1": 2.1, "ε2": 16}, "interband_ε2": {"0.5 eV": 47, "0.75 eV": 35, "1 eV": 24, "1.25 eV": 22, "1.5 eV": 18, "2 eV": 16, "3 eV": 13, "5 eV": 11}, "colour_CIELAB": {"L*": 75, "a*": 2, "b*": 0, "C*": 2}, "sunlight_absorbed_by_an_opaque_piece_percent": 44, "daylight_through_a_10_nm_film_percent": 28, "width_of_hyperbolic_range_eV": 0.0, "absorption_of_a_small_sphere_in_water_um2_per_um3": {"400 to 700 nm": 15, "700 to 1350 nm": 6.8}, "mean_interband_ε2_from_800_to_2500_nm": 28}, "ground_state": {"method": "r²SCAN", "program": "our DFT code", "energy_above_hull_meV_per_atom": 0, "magnetic_order_without_4f_moments": "none"}, "notes_on_the_results": {"notes": ["The free electrons' plasma energy is 4.65 eV (5.1 along a, 3.6 along b and 5.1 along c). The plasmon is given for light polarised along a, where the crystal conducts best. That polarisation's ε₁ first rises through zero at 1.76 eV, but with an ε₂ of 14 that is too damped to count as a plasmon. The lowest zero that is sharp, or has little loss, is the plasmon at 16.78 eV.", "For light polarised along a, the ε₂ of the transitions between bands is already over 1 at 0.3 eV, the lowest energy that is looked at, so no onset is given. A clear window, in which it stays under 1 just above the plasmon, is looked for only where the plasmon lies under 5 eV.", "At 633 nm, by axis, ε is 2.6 + 13i along a, 7.8 + 22i along b and −4.0 + 15i along c. Depending on the polarisation, it reflects 43% along a, 51% along b and 55% along c, a contrast of 12 points.", "The absorption of a small sphere of it in water has no strong, clear peak between 0.5 and 5 eV, but rises to 46 μm² per μm³ by 5 eV. The sphere's plasmon needs ε₁ near −3.5 and a small ε₂.", "From 3.81 eV to 4.96 eV, ε₁ is negative for one polarisation and positive for another, and that is the widest of several such stretches. But to count as hyperbolic it has to be larger in size than ε₂ in both, and no such range is 0.05 eV wide. Within that stretch it comes nearest at 4.48 eV, where ε is 2.4 + 11i along a, −2.5 + 11i along b and 1.2 + 12i along c."]}, "run_times": {"this_property": ["Our DFT code, r²SCAN single point with independent-particle optics (8 atoms, 540 k-points, 62 empty bands): 25 min on 4 vCPUs (AMD EPYC)."]}}